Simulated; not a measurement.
{"formula": "Mn7Pd9", "space_group": "I4/mmm", "property": "dilute substitutional solute", "of": {"solute": "Cu"}, "method": {"name": "r²SCAN supercell, relaxed in a fixed cell and corrected for its strain", "program": "dft", "known_error": "In pure non-magnetic metals, plain r²SCAN missed 22 measured heats of solution by 0.13 eV on average and up to 0.5, 32 changes of volume by 0.6 Å³ and up to 3.8, with transition metals' the worst, and 18 bindings with a vacancy by 0.07 eV and up to 0.2, and all three heats at saturation were 0.3 to 0.7 eV too high; no compound was checked; no magnet was checked in this functional."}, "notes": ["An element's sites are numbered in the order in which the structure lists them.", "The remaining notes are on the crystal's structure and ground state.", "r²SCAN can give a metal moments that are too large, or that the real one lacks, and can choose the wrong order.", "r²SCAN's large moments on Mn made several metals' volumes over 5% too large in our tests."], "values": {"replaces": "Pd", "site": ["Pd", "2b", 0, 0, 0.5], "heat_of_solution_from_its_element_eV": -0.22, "chemical_potential_of_the_replaced_atom_for_that_heat_from_its_element_eV": -0.35, "heat_of_solution_at_saturation_eV": -0.21, "change_of_volume_Å3_per_solute_atom": -4.0}, "structure": {"cell": {"a": 8.037, "c": 7.321}, "sites": [["Mn", "2a", 0, 0, 0], ["Mn", "4c", 0, 0.5, 0], ["Mn", "8h", 0.2589, 0.2589, 0], ["Pd", "2b", 0, 0, 0.5], ["Pd", "16n", 0, 0.2518, 0.2399]], "relaxed_in": "r²SCAN", "starting_structure": "a calculated one from the Materials Cloud three-dimensional crystals database, as copied in the data set Massive Atomic Diversity"}, "ground_state": {"method": "r²SCAN", "program": "dft", "energy_above_hull_meV_per_atom": 0, "magnetic_order": "ferrimagnetic"}, "notes_on_the_results": {"notes": ["One atom of Cu took the place of one of Pd or Mn in a ferrimagnetic supercell of 64 atoms that repeats every 10.9 Å, and the atoms were relaxed in the fixed cell. Each of five unlike sites was calculated.", "Its heat of solution on Pd1 is −0.22 eV, counted from fcc Cu (space group Fm-3m), so dissolving it gives off heat. That is for the growth of the host that favours the solute most, with a chemical potential, counted from the element at 0 K, of −0.35 eV for Pd, in equilibrium with solid MnPd from the Materials Project. The heat would be −0.06 eV on Mn2, −0.01 eV on Mn1, 0.13 eV on Mn3 and 0.33 eV on Pd2, in the growth that favours each. So those differences needn't be site preferences. The Cu prefers the site of Pd1 to that of Mn2 by 0.30 eV where the host is grown poorest in Pd, and the site of Pd1 to that of Mn2 by 0.05 eV where it is poorest in Mn. At saturation the heat on Pd1 is −0.21 eV, with chemical potentials, counted from the elements at 0 K, of −0.01 eV for Cu and −0.35 eV for Pd, in equilibrium with solid MnPd from the Materials Project and solid MnPd₂Cu from OQMD. That heat depends on how stable solid MnPd₂Cu really is, for which only a predicted structure was used. With little or no cost even then, it may dissolve far beyond the dilute limit, or form a compound that isn't listed.", "With the Cu on Pd1, relaxing moves the nearest atoms: 4 Mn by 0.04 Å outwards; 8 Pd by 0.06 Å inwards. The Cu stays on the site, and as nearest neighbours has 8 Pd at 2.72 Å and 4 Mn at 2.78 Å. By the cell's stress and the host's bulk modulus, each atom of Cu would shrink the crystal by 4.0 Å³, or 27% of a mean atom's volume. The Cu has next to no moment. It changes the crystal's net moment by +0.35 μB.", "On Mn2 the Cu would change the volume by −2.5 Å³, and has 8 Pd at 2.64 to 2.76 Å and 4 Mn at 2.80 Å. On Mn1 it would change the volume by −2.9 Å³, and has 8 Pd at 2.66 Å and 4 Mn at 2.92 Å. On Mn3 it would change the volume by −2.3 Å³, and has 9 Pd at 2.71 to 2.77 Å and 3 Mn at 2.80 to 2.88 Å. On Pd2 it would change the volume by −3.3 Å³, and has 7 Mn at 2.68 to 2.75 Å and 5 Pd at 2.68 to 2.81 Å.", "No site between the atoms was calculated. Each cell was relaxed again after the Cu had been pushed 0.3 Å off its place, so that no symmetry could hold it. That gained no more than 0.02 eV. A lower form may still have been missed. Zero-point motion and the entropy of vibrations are left out."]}, "run_times": {"this_property": ["Choice of a supercell: 1 s on 16 vCPUs (AMD EPYC).", "r²SCAN single point (16 atoms, 576 k-points, spin-polarised): 16 s on 16 vCPUs (AMD EPYC).", "r²SCAN single point, 17 runs (spin-polarised): from 26 s (16 atoms, 576 k-points) to 5.4 min (64 atoms, 144 k-points) on 16 vCPUs (AMD EPYC), summing to 26 min.", "r²SCAN relaxation in a fixed cell, 15 runs (64 atoms, 16 k-points, spin-polarised): from 36 s (3 steps) to 3.0 min (4 steps) on 16 vCPUs (AMD EPYC), summing to 24 min.", "Together these used 13 vCPU-hours.", "Its runs, timed or not, include those on the perfect crystal, but not any shared ones behind its elements' energies and its competing phases."]}}